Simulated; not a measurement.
{"formula": "Mg6InSn", "space_group": "P4/mmm", "property": "optical response and colour of a metal", "method": {"name": "r²SCAN", "program": "dft", "known_error": "In our tests on 21 metals, its reflectance near 633 nm missed the measured one by 4 percentage points in the median, but by 19 to 28 in copper, TiN and AuAl₂, and in an earlier test by 38 in VN."}, "notes": ["The spectrum is that of independent particles, without local fields or spin–orbit coupling. The free electrons' damping isn't calculated, but taken as 0.1 eV. The transitions between bands are smeared by 0.1 eV, and their lifetimes, which would smooth peaks and dips, are left out.", "A reflectance is a flat surface's at normal incidence, and the colour is that of its mirror reflection in daylight. They and ε are means over polarisations. The film is free-standing and has that mean ε, and the sunlight is AM1.5G. The sphere is far smaller than the wavelength, and a value for a range is a mean over photon energy.", "The lowest plasmon is taken as the first energy at which ε₁ rises through zero with an ε₂ under 2, or under 5 if that zero is sharp. The strongest peak of energy loss can lie far higher. Over 8 eV ε₁ often grazes zero, so the plasmon can be many eV wide, and another zero could have counted. Its energy hasn't been tested against measurement."], "structure": {"cell": {"a": 4.458, "c": 8.926}, "sites": [["Mg", "1a", 0, 0, 0], ["Mg", "1b", 0, 0, 0.5], ["Mg", "4i", 0, 0.5, 0.2486], ["In", "1c", 0.5, 0.5, 0], ["Sn", "1d", 0.5, 0.5, 0.5]], "relaxed_in": "r²SCAN", "starting_structure": "a calculated one from the Alexandria database"}, "values": {"unscreened_plasma_energy_of_free_electrons_eV": 7.04, "least_unscreened_plasma_energy_over_polarisations_eV": 6.82, "polarisation_of_plasmon_and_onset": "none, as they are those of the mean ε", "lowest_plasmon_eV": 11.91, "interband_onset_eV": null, "reflectance_percent": {"450 nm": 77, "550 nm": 78, "633 nm": 77, "650 nm": 76}, "permittivity_at_633_nm": {"ε1": -26, "ε2": 32}, "interband_ε2": {"0.5 eV": 45, "0.75 eV": 18, "1 eV": 38, "1.25 eV": 43, "1.5 eV": 37, "2 eV": 29, "3 eV": 9.5, "5 eV": 1.5}, "plasmonic_quality_−ε1/ε2_at_633_nm": 0.81, "colour_CIELAB": {"L*": 91, "a*": 0, "b*": 0, "C*": 0}, "sunlight_absorbed_by_an_opaque_piece_percent": 23, "daylight_through_a_10_nm_film_percent": 14, "width_of_hyperbolic_range_eV": 0.0, "absorption_of_a_small_sphere_in_water_um2_per_um3": {"400 to 700 nm": 8.0, "700 to 1350 nm": 3.0}, "mean_interband_ε2_from_800_to_2500_nm": 34}, "ground_state": {"method": "r²SCAN", "program": "dft", "energy_above_hull_meV_per_atom": 30, "magnetic_order": "none"}, "notes_on_the_results": {"notes": ["The free electrons' plasma energy is 7.04 eV (7.1 across c and 6.8 along c). With the transitions between bands, the lowest plasmon lies at 11.91 eV, where the mean ε₁ rises through zero and ε₂, with the free electrons' part, is 0.09.", "Up to 8 eV, the mean ε₂ of the transitions between bands has a local peak of 49 at 1.2 eV. It is already over 1 at 0.3 eV, the lowest energy that is looked at, so no onset is given. A clear window, in which it stays under 1 just above the plasmon, is looked for only where the plasmon lies under 5 eV.", "At 633 nm, depending on the polarisation, it reflects 75% across c and 80% along c, a contrast of 5 points.", "The absorption of a small sphere of it in water has no strong, clear peak between 0.5 and 5 eV, but rises to 118 μm² per μm³ by 5 eV. The sphere's plasmon needs ε₁ near −3.5 and a small ε₂."]}, "run_times": {"this_property": ["r²SCAN single point with independent-particle optics (8 atoms, 384 k-points, 192-point k-mesh for the optics, 98 bands, k·p interpolation between the k-points): 72 s on 4 vCPUs (AMD EPYC)."]}}